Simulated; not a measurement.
{"formula": "Sr4CaS5", "space_group": "I4/mmm", "property": "phonon spectrum", "method": {"name": "harmonic phonons by finite displacements in r²SCAN+rVV10", "program": "The DFT code for the forces and phonopy 4.13 for the interpolation, with our own scripts for the force constants and sums", "known_error": "In our tests of r²SCAN on insulators without moments, the highest optical frequency at Γ, without any longitudinal shift, was typically 1.3% from the measured one (91 crystals) and the entropy at 298 K 1.2% (62), with nine in ten within about 6 and 4%, but one soft polar mode was 30% too low."}, "notes": ["The force constants are from frozen waves at 4 distinct wavevectors, on a superlattice that is at least 8 Å across.", "The LO–TO splitting is from Born charges and ε∞ found by perturbation theory with r²SCAN.", "The optical frequencies at Γ are without the shift of the longitudinal modes.", "On a superlattice under 10 Å across the displacements may be off by 5% or more, since it has few of the long waves on which they rest.", "The sums over the modes are given whether or not the crystal survives to each temperature, and leave out anharmonicity and thermal expansion.", "An instability between the calculated wavevectors could be missed, as could a weak one to a uniform strain.", "The Debye temperature is that of a Debye spectrum with the same mean frequency, and can lie far from the usual one, which rests on the sound waves.", "The dispersion's lines are in the reciprocal axes of the conventional cell, and run from Γ up to the wave that doubles the primitive cell. A point with * is interpolated, which is least sure for the lowest branches, and can make a real mode imaginary. At ζ = 0 the longitudinal modes have their shift for that direction. On a superlattice under 10 Å across, a low mode with * can be off by half or more, as one was in our test of HfVGe.", "Wavevectors q are in the reciprocal axes of the conventional cell.", "The remaining notes are on the crystal's structure and ground state.", "The gap in r²SCAN+rVV10 is typically 20 to 30% too narrow, by our tests."], "structure": {"cell": {"a": 4.214, "c": 29.733}, "sites": [["Sr", "4e", 0, 0, 0.199], ["Sr", "4e", 0, 0, 0.4017], ["Ca", "2a", 0, 0, 0], ["S", "2b", 0, 0, 0.5], ["S", "4e", 0, 0, 0.0969], ["S", "4e", 0, 0, 0.3004]], "relaxed_in": "r²SCAN+rVV10", "starting_structure": "a calculated one from the Alexandria database"}, "values": {"has_imaginary_modes": false, "highest_frequency_cm-1": 322, "optical_frequencies_at_gamma_cm-1": [55, 55, 59, 59, 84, 84, 100, 100, 118, 119, 143, 158, 158, 172, 193, 205, 205, 210, 210, 214, 214, 214, 214, 225, 241, 261, 297], "highest_longitudinal_frequency_at_gamma_cm-1": 322, "frequencies_at_zone_boundary_cm-1": {"q = (0, 0, 1)": [31, 31, 32, 32, 65, 67, 73, 73, 79, 79, 101, 101, 135, 146, 158, 158, 175, 205, 205, 210, 210, 214, 214, 214, 214, 231, 237, 250, 281, 321], "q = (1/2, 1/2, 0)": [90, 91, 96, 101, 103, 110, 110, 118, 124, 132, 132, 134, 150, 151, 156, 176, 177, 199, 202, 206, 211, 219, 219, 226, 228, 232, 234, 235, 236, 253], "q = (1/2, 0, 1/2)": [97, 101, 105, 113, 113, 114, 114, 115, 120, 133, 144, 158, 169, 174, 176, 188, 199, 200, 202, 202, 206, 207, 208, 215, 232, 234, 257, 259, 265, 272]}, "dispersion_cm-1": {"(ζ, 0, 0)": {"ζ = 0": [0, 0, 0, 55, 55, 59, 59, 84, 84, 100, 100, 118, 119, 143, 158, 171, 172, 193, 205, 210, 210, 212, 214, 214, 214, 225, 241, 261, 297, 303], "ζ = 1/2*": [97, 101, 105, 113, 113, 114, 114, 115, 120, 133, 144, 158, 171, 172, 176, 188, 200, 200, 202, 202, 206, 207, 209, 215, 233, 233, 257, 259, 265, 272], "ζ = 1": [31, 31, 32, 32, 65, 67, 73, 73, 79, 79, 101, 101, 135, 146, 158, 158, 175, 205, 205, 210, 210, 214, 214, 214, 214, 231, 237, 250, 281, 321]}, "(ζ, ζ, 0)": {"ζ = 0": [0, 0, 0, 55, 55, 59, 59, 84, 84, 100, 100, 118, 119, 143, 158, 171, 172, 193, 205, 210, 210, 212, 214, 214, 214, 225, 241, 261, 297, 303], "ζ = 1/4*": [71, 76, 96, 103, 103, 104, 111, 119, 120, 135, 142, 147, 148, 155, 169, 171, 171, 192, 198, 204, 212, 218, 219, 224, 229, 230, 240, 253, 264, 273], "ζ = 1/2": [90, 91, 96, 101, 103, 110, 110, 118, 124, 132, 132, 134, 150, 151, 156, 176, 177, 199, 202, 206, 211, 219, 219, 226, 228, 232, 234, 235, 236, 253]}, "(0, 0, ζ)": {"ζ = 0": [0, 0, 0, 55, 55, 59, 59, 84, 84, 100, 100, 118, 119, 143, 158, 158, 173, 205, 205, 210, 210, 214, 214, 214, 214, 225, 239, 261, 275, 322], "ζ = 1/2*": [16, 16, 34, 45, 45, 67, 67, 82, 82, 95, 100, 100, 133, 143, 158, 158, 174, 205, 205, 210, 210, 214, 214, 214, 214, 227, 238, 255, 278, 322], "ζ = 1": [31, 31, 32, 32, 65, 67, 73, 73, 79, 79, 101, 101, 135, 146, 158, 158, 175, 205, 205, 210, 210, 214, 214, 214, 214, 231, 237, 250, 281, 321]}}, "density_of_states": {"bin_width_cm-1": 20, "percent_of_modes": [0, 0, 1, 3, 9, 16, 8, 9, 9, 5, 19, 10, 5, 4, 2, 0, 0]}, "mean_frequency_cm-1": 169, "mean_frequency_by_element_cm-1": {"Sr": 127, "Ca": 161, "S": 205}, "debye_temperature_of_the_mean_frequency_K": 325, "widest_gap_cm-1": 0, "zero_point_energy_meV_per_atom": 31.5, "vibrational_free_energy_meV_per_atom": {"50 K": 31, "100 K": 28, "200 K": 10, "298 K": -19, "600 K": -150, "1000 K": -383}, "vibrational_entropy_J_per_K_mol_atoms": {"50 K": 2.6, "100 K": 10.2, "200 K": 23.4, "298 K": 32.5, "600 K": 49.4, "1000 K": 62.0}, "isochoric_heat_capacity_J_per_K_mol_atoms": {"50 K": 6.4, "100 K": 15.6, "200 K": 21.8, "298 K": 23.5, "600 K": 24.6, "1000 K": 24.8}, "isochoric_specific_heat_at_298_K_J_per_g_K": 0.426, "mean_on_site_force_constant_N_per_m": {"Sr": 94, "Ca": 66, "S": 83}, "rms_displacement_along_one_axis_at_298_K_Å": {"Sr": 0.087, "Ca": 0.1, "S": 0.091}, "rms_displacement_along_one_axis_at_0_K_Å": {"Sr": 0.041, "Ca": 0.054, "S": 0.053}, "rms_displacement_by_axis_at_298_K_Å": {"Sr": {"c": 0.089, "perpendicular to c": 0.086}, "Ca": {"c": 0.09, "perpendicular to c": 0.105}, "S": {"c": 0.09, "perpendicular to c": 0.091}}}, "ground_state": {"method": "r²SCAN+rVV10", "program": "dft", "energy_above_hull_meV_per_atom": 15, "magnetic_order": "none"}, "notes_on_the_results": {"notes": ["The zone's boundary is listed only where a wave doubles the cell. The softest mode there has 75% of its kinetic energy on Sr and 25% on S, and moves the atoms mostly perpendicular to c.", "The spectrum has no gap wider than 6 cm⁻¹."]}, "run_times": {"this_property": ["r²SCAN+rVV10 single point (10 atoms, 200 k-points): 20 s on 4 vCPUs (AMD EPYC).", "r²SCAN+rVV10 single point, 35 runs: from 7 s (10 atoms, 200 k-points) to 37 s (20 atoms, 100 k-points) on 16 vCPUs (AMD EPYC), summing to 14 min.", "r²SCAN DFPT permittivity and Born charges with their ground state (10 atoms, 81 k-points, further k-points of its own for the field's response): 19 s on 16 vCPUs (AMD EPYC).", "phonopy, phonon spectrum and thermal properties from given force constants (10 atoms): 3 s on 4 vCPUs (AMD EPYC).", "phonopy, phonon density of states from given force constants (10 atoms): 2 s on 4 vCPUs (AMD EPYC).", "phonopy, phonon dispersion from given force constants (10 atoms): 2 s on 4 vCPUs (AMD EPYC).", "Together these used 3.9 vCPU-hours."]}}